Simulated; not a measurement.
{"what": "Decomposition of cyclo[CH(CH2CH3)CH2CH2CH2CH2CH2] in the gas", "formula": "C8H16", "about": "The first step by which one uncharged molecule falls into two, in the gas, which competes with atomic layer deposition. Routes of several steps, chains of radicals, reactions between molecules and those on surfaces weren't searched, and any of them can be far faster. The molecule is a precursor, a co-reactant or a possible by-product of a cycle that deposits a conductor, and may never have been made. Formulas show which atoms are joined, and no multiple bonds.", "method": {"program": "The DFT code, in Gaussian basis sets, with all electrons and scalar relativity (X2C), but for the values that are marked as in plane waves.", "search": "The learned potential OrbMol-v2 searched each species' shapes, conformers and spins. It also ranked the breaking of every bond outside a ring, and the usual eliminations, in which an atom or group moves through a ring of up to six to another that then leaves. It sought the saddles of up to six with low products. DFT followed the loss of each ligand from a metal, and what the potential found likeliest of the rest. Retro-ene steps, those that break two bonds of a ring, and most within one alkyl group weren't searched.", "structures": "The lowest few forms of each low spin, and the saddles, were relaxed in PBE0-D3(BJ), which also gave the harmonic vibrations. That used x2c-TZVPPall on C and H, and the energies' basis on other atoms.", "energies": "Single points on those structures, each with a search for lower electronic states, in x2c-TZVPPall (quadruple zeta from K on) with added diffuse functions, and with no counterpoise correction. Open shells are unrestricted, and so is a singlet where that lowers it. Each species has the spin that is lowest in ωB97M-V, which is the main method, and a saddle has the molecule's. ωB97M(2) is a double hybrid, which can fail badly for a partly filled d shell.", "CCSD(T)": "On restricted Hartree–Fock orbitals, in x2c-TZVPPall, plus MP2's change on going to x2c-QZVPPall with added diffuse functions. Hf to Hg instead have cc-pwCVTZ-PP and cc-pwCVQZ-PP, with core potentials. The valence is correlated, with any shells just under it. It isn't extrapolated to a complete basis.", "plane_waves": "Four functionals that are used on metals' surfaces are shown for comparison, and enter no rate. They are PAW single points on the same structures and spins, with 10 Å or more between periodic images, and cutoffs centred on 510 or 570 eV. RPBE has no dispersion, and optB88-vdW is close kin to rev-vdW-DF2, so their agreement shows little.", "thermal_terms": "An ideal gas of rigid rotors with unscaled harmonic vibrations, in one conformer. The entropy of modes under about 100 cm⁻¹ is damped by Grimme's formula. All the methods share these terms, and the spin–orbit shift.", "charges_and_bond_orders": "Intrinsic charges come from the DFT code's own form of intrinsic atomic orbitals, and bond orders are Wiberg–Mayer indices in similar orbitals.", "rates": "A channel with a saddle has transition-state theory's rate, with no tunnelling. One without is a rough ceiling, as no path was calculated: the equilibrium constant, times the rate at which its products would rejoin at every collision of hard spheres 5 Å across. That ceiling and kT/h cap every channel. A barrier to rejoining, a change of spin or the need to line up can make the real rate lower by powers of ten. Each is then slowed to 100 Pa of N2 by Lindemann and Hinshelwood's formula, with strong collisions and harmonic states. They're forward rates alone, and an error of 10 kJ/mol changes one 8-fold at 300 °C. The shared entropies' error can be tenfold too, and isn't in the spread."}, "check_against_measurements": "On 36 measured main-group bond enthalpies (nearly all to H, halogens or alkyls, and none of them to Ga or In), ωB97M-V is off by a mean of 10 kJ/mol (3.1%), and passes the marks that were set beforehand. A check on 9 measured activation energies (of β-hydride elimination from alkyls of B, Al and Ga, and of the decay of SiH4, Si2H6 and GeH4) missed its marks, as only 5 gave a saddle in PBE0. With ωB97M-V added for such saddles, 9 of the same cases give one, and ωB97M-V is off by a mean of 10 kJ/mol (6.3%), and most on Si2H6, whose saddle lies under its products. Its changes between like molecules are 83% off, and too few are clear for a verdict. Against 5 measured rates of silanes' and aluminium alkyls' eliminations at high pressure, the rates were off by a mean factor of 18.1 in ωB97M-V, 19.8 in PBE0-D3(BJ) and 86.0 in r²SCAN-D4. As free-energy barriers, in ωB97M-V, 8 differences between them of over 0.2 eV (0.68 on average) were 29% off, and 100% had the right sign. So ωB97M-V missed our pass mark (tenfold, with differences under 50% off and 85% right in sign). No transition metal's rate was checked, nor the slowing at low pressure.", "searched": {"starts_of_the_molecule": 24, "channels_ranked_by_the_learned_potential": 13, "saddles_sought": 5, "saddles_that_it_found": 3}, "doubts": ["A molecule with a ring or a multiple bond often falls apart fastest by a shift of hydrogen, a retro-ene step or its ring's opening, which the total lacks.", "Some of these results are doubtful; see the notes after them."], "channels": [{"reaction": "cyclo[CH(CH2CH3)CH2CH2CH2CH2CH2] → cyclo[CH2CH2CH2CH2CH2CH] + C2H5", "how": "a covalent bond breaks", "products_less_the_molecule": {"enthalpy_at_298_K_kJ_per_mol": {"ωB97M-V": 364.4, "PBE0-D3(BJ)": 347.0, "r²SCAN-D4": 321.6, "ωB97M(2)": 372.1, "CCSD(T)": 365.6}, "agreement": "They agree on its sign, and span 51 kJ/mol, or 14% of ωB97M-V's.", "the_same_in_plane_waves": {"rev-vdW-DF2": 348.8, "r²SCAN+rVV10": 323.7, "optB88-vdW": 342.2, "RPBE": 299.9}, "PBE0-D3(BJ)_entropy_at_298_K_and_1_bar_J_per_mol_K": 204}, "ceiling_on_the_forward_rate_at_300_°C": {"log10_per_s_in_100_Pa_of_N2": {"ωB97M-V": -12.5, "PBE0-D3(BJ)": -10.9, "r²SCAN-D4": -8.6, "ωB97M(2)": -13.2, "CCSD(T)": -12.6}, "in_ωB97M-V": {"at_high_pressure": {"log10_per_s": -12.5, "Arrhenius_energy_kJ_per_mol": 365, "log10_of_the_prefactor_per_s": 20.8}, "log10_of_the_share_of_10_Pa_of_this_reactant_that_this_step_alone_would_split_at_equilibrium": -9.2}}}, {"reaction": "cyclo[CH(CH2CH3)CH2CH2CH2CH2CH2] → cyclo[CH(CH2)CH2CH2CH2CH2CH2] + CH3", "how": "a covalent bond breaks", "products_less_the_molecule": {"enthalpy_at_298_K_kJ_per_mol": {"ωB97M-V": 374.0, "PBE0-D3(BJ)": 362.7, "r²SCAN-D4": 335.2, "ωB97M(2)": 378.5, "CCSD(T)": 369.4}, "agreement": "They agree on its sign, and span 43 kJ/mol, or 12% of ωB97M-V's.", "the_same_in_plane_waves": {"rev-vdW-DF2": 365.3, "r²SCAN+rVV10": 336.8, "optB88-vdW": 357.2, "RPBE": 328.0}, "PBE0-D3(BJ)_entropy_at_298_K_and_1_bar_J_per_mol_K": 172}, "ceiling_on_the_forward_rate_at_300_°C": {"log10_per_s_in_100_Pa_of_N2": {"ωB97M-V": -14.9, "PBE0-D3(BJ)": -13.9, "r²SCAN-D4": -11.4, "ωB97M(2)": -15.3, "CCSD(T)": -14.5}, "in_ωB97M-V": {"at_high_pressure": {"log10_per_s": -14.9, "Arrhenius_energy_kJ_per_mol": 377, "log10_of_the_prefactor_per_s": 19.5}, "log10_of_the_share_of_10_Pa_of_this_reactant_that_this_step_alone_would_split_at_equilibrium": -10.4}}}, {"reaction": "cyclo[CH(CH2CH3)CH2CH2CH2CH2CH2] → cyclo[C(CH2CH3)CH2CH2CH2CH2CH] + H2", "how": "H moves from C to H through a ring of 4 atoms, and the bond between that H and C breaks", "products_less_the_molecule": {"enthalpy_at_298_K_kJ_per_mol": {"ωB97M-V": 116.8, "PBE0-D3(BJ)": 123.1, "r²SCAN-D4": 112.6, "ωB97M(2)": 118.1, "CCSD(T)": 114.0}, "agreement": "They agree on its sign, and span 11 kJ/mol, or 9% of ωB97M-V's.", "the_same_in_plane_waves": {"rev-vdW-DF2": 101.0, "r²SCAN+rVV10": 114.2, "optB88-vdW": 98.4, "RPBE": 87.6}, "PBE0-D3(BJ)_entropy_at_298_K_and_1_bar_J_per_mol_K": 126}, "saddle": {"notes": "It's the lowest of 24 tries with the learned potential, refined in ωB97M-V. It was followed downhill to both sides in ωB97M-V. PBE0-D3(BJ) gave no saddle, so for this barrier the molecule's structure and vibrations are ωB97M-V's too.", "over_the_molecule": {"enthalpy_at_298_K_kJ_per_mol": {"ωB97M-V": 444.6, "PBE0-D3(BJ)": 425.4, "r²SCAN-D4": 415.4, "ωB97M(2)": 449.9, "CCSD(T)": 444.0}, "agreement": "They agree on its sign, and span 34 kJ/mol, or 8% of ωB97M-V's.", "the_same_in_plane_waves": {"rev-vdW-DF2": 396.5, "r²SCAN+rVV10": 415.5, "optB88-vdW": 405.0, "RPBE": 402.6}, "ωB97M-V_entropy_at_298_K_and_1_bar_J_per_mol_K": -1}, "in_ωB97M-V": {"imaginary_wavenumber_cm⁻¹": 2036, "breaking": [{"bond": "C–H", "length_Å": 1.42, "PBE0_order": 0.24}, {"bond": "C–H", "length_Å": 1.654, "PBE0_order": 0.26}], "forming": [{"bond": "H–H", "length_Å": 1.212, "PBE0_order": 0.16}], "atoms_Å": "C 0.000 0.000 0.000; H 0.044 1.063 0.230; H 0.752 -0.212 -0.763; H -0.985 -0.206 -0.415; C 0.280 -0.823 1.247; H 1.197 -0.478 1.726; H -0.536 -0.708 1.968; C 0.408 -2.307 1.016; H 1.851 -2.195 0.216; C 0.984 -3.097 2.162; H 1.922 -2.643 2.481; H 0.256 -2.983 2.974; C 1.150 -4.575 1.842; H 1.921 -4.684 1.071; H 1.506 -5.104 2.726; C -0.164 -5.165 1.343; H -0.059 -6.237 1.166; H -0.931 -5.036 2.111; C -0.604 -4.461 0.060; H -1.619 -4.758 -0.206; H 0.035 -4.823 -0.760; C -0.543 -2.960 0.172; H 0.783 -2.603 -0.185; H -1.181 -2.351 -0.450"}}, "forward_rate_at_300_°C": {"log10_per_s_in_100_Pa_of_N2": {"ωB97M-V": -27.4, "PBE0-D3(BJ)": -25.6, "r²SCAN-D4": -24.7, "ωB97M(2)": -27.8, "CCSD(T)": -27.3}, "in_ωB97M-V": {"at_high_pressure": {"log10_per_s": -27.4, "Arrhenius_energy_kJ_per_mol": 452, "log10_of_the_prefactor_per_s": 13.8}, "log10_of_the_share_of_10_Pa_of_this_reactant_that_this_step_alone_would_split_at_equilibrium": -0.2}}}, {"reaction": "cyclo[CH(CH2CH3)CH2CH2CH2CH2CH2] → cyclo[C(CHCH3)CH2CH2CH2CH2CH2] + H2", "how": "an elimination", "products_less_the_molecule": {"enthalpy_at_298_K_kJ_per_mol": {"ωB97M-V": 119.8, "PBE0-D3(BJ)": 125.4, "r²SCAN-D4": 115.4, "ωB97M(2)": 120.3, "CCSD(T)": 116.4}, "agreement": "They agree on its sign, and span 10 kJ/mol, or 8% of ωB97M-V's.", "the_same_in_plane_waves": {"rev-vdW-DF2": 101.9, "r²SCAN+rVV10": 116.8, "optB88-vdW": 99.1, "RPBE": 89.4}, "PBE0-D3(BJ)_entropy_at_298_K_and_1_bar_J_per_mol_K": 126}, "saddle": "In 48 tries the learned potential found no saddle that joins these, which doesn't show that there is none. It has no rate."}, {"reaction": "cyclo[CH(CH2CH3)CH2CH2CH2CH2CH2] → cyclo[CH(CH2CH3)CH2CH2CH2CHCH] + H2", "how": "an elimination", "products_less_the_molecule": {"enthalpy_at_298_K_kJ_per_mol": {"ωB97M-V": 124.4, "PBE0-D3(BJ)": 133.4, "r²SCAN-D4": 122.8, "ωB97M(2)": 125.2, "CCSD(T)": 120.3}, "agreement": "They agree on its sign, and span 13 kJ/mol, or 11% of ωB97M-V's.", "the_same_in_plane_waves": {"rev-vdW-DF2": 109.4, "r²SCAN+rVV10": 124.0, "optB88-vdW": 106.3, "RPBE": 98.4}, "PBE0-D3(BJ)_entropy_at_298_K_and_1_bar_J_per_mol_K": 126}, "saddle": "The learned potential found a saddle, but its DFT run failed. It has no rate."}], "these_channels_together": {"conditions": "10 Pa of the vapour in 100 Pa of N2. In ωB97M-V at 300 °C the fastest is cyclo[CH(CH2CH3)CH2CH2CH2CH2CH2] → cyclo[CH2CH2CH2CH2CH2CH] + C2H5, which has only a ceiling. It's for single molecules, with no oligomer counted.", "fastest_of_them_at_300_°C": "the same in every method", "log10_of_the_ceiling_on_the_forward_rate_per_s": {"100 °C": {"ωB97M-V": -30.3, "PBE0-D3(BJ)": -27.9, "r²SCAN-D4": -24.4, "ωB97M(2)": -31.4, "CCSD(T)": -30.5}, "200 °C": {"ωB97M-V": -19.6, "PBE0-D3(BJ)": -17.6, "r²SCAN-D4": -14.8, "ωB97M(2)": -20.4, "CCSD(T)": -19.7}, "300 °C": {"ωB97M-V": -12.5, "PBE0-D3(BJ)": -10.9, "r²SCAN-D4": -8.6, "ωB97M(2)": -13.2, "CCSD(T)": -12.6}, "400 °C": {"ωB97M-V": -7.6, "PBE0-D3(BJ)": -6.2, "r²SCAN-D4": -4.3, "ωB97M(2)": -8.2, "CCSD(T)": -7.7}}, "spread_across_methods_in_powers_of_ten": {"100 °C": 7.1, "200 °C": 5.6, "300 °C": 4.6, "400 °C": 3.9}, "°C_at_which_the_ceiling_on_the_forward_rate_reaches_0.01_per_s": {"ωB97M-V": 565, "PBE0-D3(BJ)": 525, "r²SCAN-D4": 465, "ωB97M(2)": 585, "CCSD(T)": 570}, "°C_at_which_cyclo[CH(CH2CH3)CH2CH2CH2CH2CH2] → cyclo[CH2CH2CH2CH2CH2CH] + C2H5_alone_would_split_1%_of_10_Pa_of_its_reactant_at_equilibrium": {"ωB97M-V": 735, "PBE0-D3(BJ)": 685, "r²SCAN-D4": 615, "ωB97M(2)": 755, "CCSD(T)": 735}}, "species": [{"species": "cyclo[CH(CH2CH3)CH2CH2CH2CH2CH2]", "spin_in_ωB97M-V": "singlet", "in_PBE0-D3(BJ)": {"bond_lengths_Å": {"C–H": [1.09, 1.1], "C–C": [1.52, 1.53]}, "dipole_moment_D": 0.06, "highest_filled_level_eV": -8.13, "orbital_gap_eV": 8.01, "zero_point_energy_kJ_per_mol": 595.7, "entropy_at_298_K_J_per_mol_K": 375, "atoms_Å": "C 0.000 0.000 0.000; H -0.095 1.054 0.267; H 0.891 -0.104 -0.625; H -0.865 -0.260 -0.613; C 0.101 -0.872 1.240; H 0.918 -0.506 1.871; H -0.812 -0.768 1.840; C 0.336 -2.351 0.960; H 1.234 -2.436 0.332; C 0.603 -3.112 2.255; H 1.457 -2.668 2.774; H -0.262 -2.988 2.919; C 0.843 -4.596 2.016; H 1.763 -4.723 1.434; H 1.003 -5.111 2.967; C -0.317 -5.226 1.259; H -0.114 -6.282 1.059; H -1.216 -5.194 1.886; C -0.587 -4.482 -0.040; H -1.445 -4.918 -0.558; H 0.274 -4.604 -0.709; C -0.820 -2.998 0.204; H -0.986 -2.488 -0.748; H -1.738 -2.867 0.793"}}, {"species": "C2H5", "spin_in_ωB97M-V": "doublet", "in_PBE0-D3(BJ)": {"bond_lengths_Å": {"C–H": [1.08, 1.09, 1.1], "C–C": [1.48]}, "atoms_Å": "C 0.000 0.000 0.000; H -0.534 0.409 0.847; H -0.582 -0.301 -0.861; C 1.445 -0.302 0.085; H 1.968 0.394 0.744; H 1.925 -0.270 -0.895; H 1.629 -1.309 0.488"}}, {"species": "cyclo[CH2CH2CH2CH2CH2CH]", "spin_in_ωB97M-V": "doublet", "in_PBE0-D3(BJ)": {"bond_lengths_Å": {"C–H": [1.08, 1.09, 1.1], "C–C": [1.49, 1.52, 1.53]}, "atoms_Å": "C 0.000 0.000 0.000; H 0.078 0.396 -1.005; C 1.191 -0.607 0.645; H 2.113 -0.187 0.235; H 1.225 -1.687 0.414; C 1.158 -0.454 2.166; H 1.972 -1.027 2.617; H 1.330 0.597 2.422; C -0.184 -0.890 2.735; H -0.333 -1.958 2.536; H -0.190 -0.772 3.821; C -1.326 -0.099 2.114; H -1.208 0.960 2.369; H -2.286 -0.419 2.528; C -1.339 -0.246 0.592; H -1.664 -1.275 0.354; H -2.089 0.412 0.147"}}, {"species": "cyclo[CH(CH2)CH2CH2CH2CH2CH2]", "spin_in_ωB97M-V": "doublet", "in_PBE0-D3(BJ)": {"bond_lengths_Å": {"C–H": [1.08, 1.09, 1.1, 1.11], "C–C": [1.48, 1.52, 1.53]}, "atoms_Å": "C 0.000 0.000 0.000; H -0.274 0.157 -1.036; H -0.037 -1.011 0.388; C 0.246 1.148 0.902; H -0.721 1.464 1.335; C 1.151 0.777 2.077; H 0.718 -0.067 2.623; H 2.113 0.433 1.680; C 1.377 1.957 3.010; H 0.425 2.234 3.477; H 2.050 1.672 3.822; C 1.932 3.159 2.258; H 2.932 2.915 1.879; H 2.055 4.008 2.936; C 1.035 3.540 1.089; H 0.068 3.884 1.475; H 1.466 4.379 0.536; C 0.809 2.359 0.157; H 1.759 2.070 -0.308; H 0.134 2.637 -0.658"}}, {"species": "CH3", "spin_in_ωB97M-V": "doublet", "in_PBE0-D3(BJ)": {"bond_lengths_Å": {"C–H": [1.08]}, "atoms_Å": "C 0.000 0.000 0.000; H 0.208 0.568 0.894; H -0.318 -1.029 0.076; H 0.110 0.460 -0.970"}}, {"species": "cyclo[C(CH2CH3)CH2CH2CH2CH2CH]", "spin_in_ωB97M-V": "singlet", "in_PBE0-D3(BJ)": {"bond_lengths_Å": {"C–H": [1.08, 1.09, 1.1], "C–C": [1.33, 1.5, 1.52]}, "atoms_Å": "C 0.000 0.000 0.000; H -0.916 0.108 0.583; H -0.286 -0.094 -1.050; H 0.479 -0.934 0.300; C 0.916 1.187 0.221; H 1.129 1.291 1.293; H 0.389 2.111 -0.048; C 2.227 1.170 -0.509; C 2.588 0.208 -1.356; H 1.900 -0.606 -1.559; C 3.907 0.158 -2.063; H 4.298 -0.864 -2.033; H 3.758 0.381 -3.127; C 4.918 1.126 -1.468; H 5.291 0.722 -0.520; H 5.781 1.229 -2.130; C 4.269 2.475 -1.209; H 5.002 3.199 -0.845; H 3.876 2.870 -2.153; C 3.130 2.334 -0.212; H 3.531 2.221 0.804; H 2.532 3.252 -0.187"}}, {"species": "H2", "spin_in_ωB97M-V": "singlet", "in_PBE0-D3(BJ)": {"bond_lengths_Å": {"H–H": [0.74]}, "atoms_Å": "H 0.000 0.000 0.000; H -0.017 0.678 -0.309"}}, {"species": "cyclo[CH(CH2CH3)CH2CH2CH2CHCH]", "spin_in_ωB97M-V": "singlet", "in_PBE0-D3(BJ)": {"bond_lengths_Å": {"C–H": [1.09, 1.1], "C–C": [1.33, 1.5, 1.52, 1.53]}, "atoms_Å": "C 0.000 0.000 0.000; H 0.120 0.679 -0.846; H -0.336 0.593 0.855; H -0.799 -0.699 -0.252; C 1.289 -0.736 0.321; H 1.625 -1.302 -0.555; H 1.099 -1.475 1.106; C 2.429 0.174 0.780; H 2.067 0.721 1.663; C 3.614 -0.647 1.198; H 3.401 -1.548 1.769; C 4.874 -0.354 0.898; H 5.665 -1.027 1.213; C 5.276 0.876 0.147; H 5.603 0.596 -0.863; H 6.153 1.326 0.623; C 4.137 1.881 0.071; H 4.369 2.664 -0.656; H 4.029 2.375 1.042; C 2.829 1.193 -0.283; H 2.035 1.931 -0.416; H 2.941 0.672 -1.242"}}, {"species": "cyclo[C(CHCH3)CH2CH2CH2CH2CH2]", "spin_in_ωB97M-V": "singlet", "in_PBE0-D3(BJ)": {"bond_lengths_Å": {"C–H": [1.09, 1.1], "C–C": [1.33, 1.49, 1.5, 1.52, 1.53]}, "atoms_Å": "C 0.000 0.000 0.000; H 0.268 0.802 -0.686; H 0.076 -0.945 -0.546; H -1.056 0.124 0.260; C 0.848 -0.026 1.226; H 0.612 -0.820 1.933; C 1.841 0.798 1.558; C 2.609 0.618 2.835; H 2.452 1.498 3.474; H 2.232 -0.247 3.385; C 4.106 0.480 2.567; H 4.285 -0.454 2.023; H 4.652 0.406 3.511; C 4.625 1.649 1.742; H 4.535 2.571 2.329; H 5.689 1.519 1.526; C 3.838 1.802 0.449; H 4.005 0.923 -0.183; H 4.194 2.669 -0.114; C 2.339 1.938 0.721; H 2.170 2.874 1.268; H 1.791 2.021 -0.218"}}], "relaxed_again_in_plane_waves": {"method": "From the same search, relaxed in rev-vdW-DF2 with the spin held, and with vibrations by finite differences. Its entropy is harmonic, at 1 bar, with softer modes raised to 50 cm⁻¹.", "species": [{"species": "cyclo[CH(CH2CH3)CH2CH2CH2CH2CH2]", "in_rev-vdW-DF2": {"spin": "singlet", "entropy_at_298_K_J_per_mol_K": 375, "wavenumbers_cm⁻¹_(imaginary_as_negative)": "81 127 212 223 235 324 357 419 436 447 524 739 771 780 832 859 877 901 904 973 998 1022 1022 1045 1073 1082 1097 1149 1177 1220 1246 1248 1265 1276 1299 1321 1322 1329 1331 1338 1351 1364 1426 1432 1434 1436 1439 1449 1452 1458 2864 2894 2900 2906 2911 2912 2917 2938 2942 2952 2960 2962 2965 2968 3002 3012"}}]}, "notes_on_the_results": {"doubts": ["The total lacks cyclo[CH(CH2CH3)CH2CH2CH2CH2CH2] → cyclo[C(CHCH3)CH2CH2CH2CH2CH2] + H2, which has no rate but may be faster.", "The total lacks cyclo[CH(CH2CH3)CH2CH2CH2CH2CH2] → cyclo[CH(CH2CH3)CH2CH2CH2CHCH] + H2, which has no rate but may be faster."]}, "run_times": ["search over shapes, conformers and spins, with the learned potential OrbMol-v2, 9 runs (2 to 24 atoms): 13 to 44 s each on 4 vCPUs (AMD EPYC, Intel Xeon).", "rev-vdW-DF2 relaxations and vibrations in plane waves, in the DFT code (24 atoms): 1,869 s on 8 vCPUs (AMD EPYC).", "single points in four functionals in plane waves, in the DFT code, 12 runs (2 to 24 atoms): 44 to 268 s each on 8 vCPUs (AMD EPYC).", "PBE0-D3(BJ) relaxations and vibrations, in the DFT code, 6 runs (17 to 24 atoms): 74 to 111 s each on 8 vCPUs (AMD EPYC).", "single points in four functionals, with PBE0's charges and bond orders, in the DFT code, 8 runs (17 to 24 atoms): 52 to 134 s each on 8 vCPUs (AMD EPYC).", "survey of the ways to fall apart, with the learned potential OrbMol-v2 (24 atoms): 51 s on 4 vCPUs (AMD EPYC).", "CCSD(T) in a triple-zeta basis, and MP2 in a quadruple-zeta one, in the DFT code, 4 runs (20 to 24 atoms): 184 to 573 s each on 32 vCPUs (AMD EPYC).", "PBE0-D3(BJ) relaxations and vibrations, in the DFT code, 3 runs (2 to 7 atoms): 4 to 20 s each on 4 vCPUs (AMD EPYC).", "single points in four functionals, with PBE0's charges and bond orders, in the DFT code, 3 runs (2 to 7 atoms): 6 to 10 s each on 4 vCPUs (AMD EPYC).", "CCSD(T) in a triple-zeta basis, and MP2 in a quadruple-zeta one, in the DFT code, 3 runs (2 to 7 atoms): 3 to 9 s each on 4 vCPUs (AMD EPYC).", "CCSD(T) in a triple-zeta basis, and MP2 in a quadruple-zeta one, in the DFT code, 4 runs (17 to 22 atoms): 305 to 394 s each on 16 vCPUs (AMD EPYC).", "CCSD(T) in a triple-zeta basis, and MP2 in a quadruple-zeta one, in the DFT code, in which at least one calculation stopped for want of memory (20 atoms): 119 s on 16 vCPUs (AMD EPYC).", "search for a saddle point, with the learned potential OrbMol-v2, 5 runs (24 atoms): 297 to 466 s each on 4 vCPUs (AMD EPYC).", "PBE0-D3(BJ) saddle search and vibrations, in the DFT code (24 atoms): 283 s on 8 vCPUs (AMD EPYC).", "ωB97M-V saddle search, relaxations and vibrations, in the DFT code (24 atoms): 363 s on 16 vCPUs (AMD EPYC).", "a PBE0-D3(BJ) saddle search, with no result as it stopped with an error, 2 runs: 421 to 470 s each on 8 vCPUs (AMD EPYC).", "a PBE0-D3(BJ) saddle search, with no result as it stopped with an error, 2 runs: 265 to 285 s each on 16 vCPUs (AMD EPYC)."]}